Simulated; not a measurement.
{"formula": "InBi", "space_group": "I4/m", "property": "relaxed structure and formation energy", "method": {"name": "r²SCAN+rVV10", "program": "dft"}, "notes": ["A learned potential took the relaxation's first steps, and DFT finished it. No distortion of lower symmetry was looked for, except any that an order of spins or orbitals brings, so the crystal may be unstable against one.", "The values with spin–orbit coupling rest on a further run, with no atom moved. All the others leave it out.", "The hull is built from a list of measured and predicted phases of these elements, in the same method. Most of those were relaxed by a learned potential and then loosely by DFT, which in a few left the potential's cell as it was.", "Without spin–orbit coupling, which lowers free atoms of Tl, Pb, Bi and Po, the cohesive energy is too high.", "The states at the Fermi level are averaged over about 0.1 eV.", "The formation energy is relative to fcc In and rhombohedral Bi."], "caution": "Some of these results are doubtful; see the notes after them.", "structure": {"cell": {"a": 12.07, "c": 3.26}, "sites": [["In", "8h", 0.1206, 0.3894, 0], ["Bi", "8h", 0.1288, 0.8648, 0]], "relaxed_in": "r²SCAN+rVV10", "before_relaxation": {"source": "a calculated one from the Alexandria database", "space_group": "I4/m", "cell": {"a": 12.17, "c": 3.363}, "sites": [["In", "8h", 0.1113, 0.3802, 0], ["Bi", "8h", 0.119, 0.8571, 0]]}}, "values": {"formation_energy_eV_per_atom": 0.031, "energy_above_hull_meV_per_atom": 71, "cohesive_energy_eV_per_atom": 2.57, "band_gap_eV": 0.0, "states_at_fermi_level_per_eV_per_atom": 0.52, "unenhanced_sommerfeld_coefficient_mJ_per_K2_per_mol_of_atoms": 1.22, "density_g_per_cm3": 9.06, "volume_Å3_per_atom": 29.69, "magnetic_order": "none", "formation_energy_with_spin_orbit_eV_per_atom": 0.034, "band_gap_with_spin_orbit_eV": 0.0, "states_at_fermi_level_with_spin_orbit_per_eV_per_atom": 0.49, "dimensions_of_bonding": 3, "is_polar": false, "nearest_neighbours_Å": {"In–Bi": 3.15}, "neighbours": {"In": "3 Bi (1 at 3.15 and 2 at 3.38 Å) and 6 In (4 at 3.23 and 2 at 3.26 Å)", "Bi": "3 In (1 at 3.15 and 2 at 3.38 Å) and 4 Bi (2 at 3.19 and 2 at 3.26 Å)"}, "lowest_mixture_of_other_formulas": [{"formula": "Bi", "share_of_atoms": 0.5}, {"formula": "In", "share_of_atoms": 0.5}], "energy_above_that_mixture_meV_per_atom": 31}, "measured": ["Measured on InBi (P4/nmm): volume 29.88 Å³/atom (diffraction)."], "notes_on_the_results": {"notes": ["The crystal lies 71 meV per atom above another structure of this formula, one from the Materials Project in space group F-43m. That structure has a formation energy of −0.040 eV per atom and 37.9 Å³ per atom, and is listed with 2 atoms in its primitive cell. On its own mesh of k-points, that structure's gap is zero in r²SCAN+rVV10.", "Another structure of this formula, a measured one (COD 9008957) in space group P4/nmm, lies 58 meV per atom below the crystal.", "No moments survive from a start with parallel spins."], "on_the_method": {"known_error": "On compounds with a large volume per atom in our tests, it missed measured formation enthalpies by 0.06 eV per atom and volumes by 1.7% on average. Its competing phases and elements may have used any of our builds. Put on one zero, their energies agreed within 0.13 meV per atom in nine of ten, but about one magnetic run in fifty ended in another state."}}, "run_times": {"relaxation_and_ground_state": ["The learned potential PET-MAD, first guess at the structure, which DFT may not use (8 atoms): 13 s on 4 vCPUs (AMD EPYC).", "r²SCAN+rVV10 single point, 3 runs (8 atoms): from 8 s (135 k-points, light settings) to 13 s (40 k-points, spin-polarised) on 4 vCPUs (AMD EPYC), summing to 33 s.", "r²SCAN+rVV10 single point (8 atoms, 375 k-points): 7 s on 16 vCPUs (AMD EPYC).", "r²SCAN+rVV10 relaxation (8 atoms, 192 k-points, 8 steps): 11 s on 16 vCPUs (AMD EPYC).", "r²SCAN+rVV10 single point with band energies (8 atoms, 192 k-points, bands at 168 k-points): 11 s on 16 vCPUs (AMD EPYC).", "r²SCAN+rVV10 single point with density of states (8 atoms, 81 k-points, 648-point k-mesh for the density of states): 8 s on 16 vCPUs (AMD EPYC).", "r²SCAN+rVV10+SOC single point with density of states (8 atoms, 81 k-points, 648-point k-mesh for the density of states): 16 s on 16 vCPUs (AMD EPYC).", "Together these used 17 vCPU-minutes."]}}